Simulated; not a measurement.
{"formula": "Mn5Ru3", "space_group": "Pmmm", "property": "Bader charges", "method": {"name": "r²SCAN, with Bader's analysis of the density", "program": "our DFT code", "known_error": "In our tests on over 100 crystals, our DFT code's and VASP's mean charges of an element differed by 0.01 e in the median, and by about 0.3 e at most, in perchlorates, where our DFT code's match a calculation with all the electrons."}, "notes": ["Sites are numbered by element in the order of the structure's list, and are given only where an element's atoms differ by 0.05 e or more.", "A Bader charge is not an oxidation state: in a salt it's usually smaller, and in an alloy it also counts how the atoms share the space.", "Our own script averages the atoms' charges, and gives any maximum of the density on a bond between two like atoms of a non-metal or metalloid to those atoms.", "Electrons between the atoms, as in an electride, count as an atom's unless the density has a maximum there.", "The remaining notes are on the crystal's structure and ground state.", "r²SCAN can give a metal moments that are too large, or that the real one lacks, and can choose the wrong order.", "r²SCAN's large moments on Mn made several metals' volumes over 5% too large in our tests."], "values": {"mean_charges_e": {"Mn": 0.49, "Ru": -0.82}, "charges_of_unlike_sites_e": {"Mn1": 0.45, "Mn2": 0.7, "Mn3": 0.17, "Mn4": 0.57, "Ru1": -0.72, "Ru2": -0.87}, "mean_basin_volumes_Å3": {"Mn": 11.3, "Ru": 17.5}}, "structure": {"cell": {"a": 3.098, "b": 4.203, "c": 8.383}, "sites": [["Mn", "1a", 0, 0, 0], ["Mn", "1c", 0, 0, 0.5], ["Mn", "1f", 0.5, 0.5, 0], ["Mn", "2r", 0, 0.5, 0.2527], ["Ru", "1h", 0.5, 0.5, 0.5], ["Ru", "2s", 0.5, 0, 0.2471]], "relaxed_in": "r²SCAN", "starting_structure": "a calculated one from the Alexandria database"}, "ground_state": {"method": "r²SCAN", "program": "our DFT code", "energy_above_hull_meV_per_atom": 20, "magnetic_order": "ferrimagnetic"}, "run_times": {"this_property": ["Our DFT code, r²SCAN single point with Bader charges (8 atoms, 800 k-points, spin-polarised): 47 s on 16 vCPUs (Intel Xeon)."]}}